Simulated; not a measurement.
{"formula": "TiGa2", "space_group": "I4_1/amd", "property": "plasma frequency and Fermi velocity", "method": {"name": "r²SCAN", "program": "The DFT code and BoltzTraP2 26.3.1", "known_error": "In our tests on 28 metals, its plasma frequencies missed the measured ones by 13% in the median and were mostly too high, most of all in the magnets Fe and FeSn, at 1.7 and 2.6 times the measured."}, "notes": ["BoltzTraP2 interpolated the bands from 273 irreducible k-points. The sums over the Fermi surface are at 300 K, without spin–orbit coupling. The plasma frequency is Drude's, unscreened. All electrons are taken to have one mean free path λ, which isn't calculated. Correlations that make electrons heavier are left out."], "structure": {"origin_choice": 2, "cell": {"a": 3.904, "c": 24.231}, "sites": [["Ti", "8e", 0, 0.25, 0.299], ["Ga", "8e", 0, 0.25, 0.1245], ["Ga", "8e", 0, 0.25, 0.7865]], "relaxed_in": "r²SCAN", "starting_structure": "a calculated one from the Materials Project"}, "values": {"plasma_frequency_eV": 3.47, "rms_fermi_velocity_1e5_m_per_s": 4.89, "resistivity_times_mean_free_path_1e-16_ohm_m2": 20.9, "lowest_plasma_frequency_eV": 2.93, "highest_plasma_frequency_eV": 3.71, "resistivity_times_mean_free_path_along_best_axis_1e-16_ohm_m2": 17.9, "resistivity_times_mean_free_path_along_worst_axis_1e-16_ohm_m2": 31.4}, "ground_state": {"method": "r²SCAN", "program": "dft", "energy_above_hull_meV_per_atom": 0, "magnetic_order": "none"}, "notes_on_the_results": {"notes": ["The plasma frequency is 3.71 eV in the ab plane and 2.93 along c, with a root mean square of 3.47.", "The resistivity times λ is 17.9 × 10⁻¹⁶ Ω m² in the ab plane and 31.4 along c, with a harmonic mean of 20.9."]}, "run_times": {"this_property": ["r²SCAN single point with band energies (12 atoms, 256 k-points, bands at 51 k-points): 13 s on 4 vCPUs (AMD EPYC).", "r²SCAN single point with band energies, 4 runs (12 atoms, 256 k-points): from 9 s (bands at 119 k-points) to 15 s (bands at 320 k-points) on 16 vCPUs (AMD EPYC), summing to 52 s.", "BoltzTraP2, band interpolation and Boltzmann transport, 3 runs (12 atoms): from 3 s (5 bands, 51 irreducible k-points) to 3 s (6 bands, 273 irreducible k-points) on 4 vCPUs (AMD EPYC), summing to 9 s.", "Together these used 15 vCPU-minutes."]}}